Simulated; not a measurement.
{"formula": "BaIr2In9", "space_group": "P6/mmm", "property": "vacancy", "of": {"defect": "Ba vacancy", "charge": 0}, "method": {"name": "r²SCAN supercell, relaxed in a fixed cell", "program": "dft", "known_error": "In 25 pure metals the vacancy's energy was 0.3 eV from the measured one on average and up to 1.1 eV off; no alloy or metallic compound was checked, and of magnetic compounds only two oxides, whose O vacancies were 0.3 and 0.9 eV too high."}, "notes": ["It is in a supercell of 48 atoms that repeats every 9.9 Å.", "In the compound the chemical potential of Ba is at most its element's, and wherever it is lower, the vacancy costs less by as much.", "The values leave out spin–orbit coupling."], "caution": "Some of these results are doubtful; see the notes after them.", "values": {"formation_energy_with_its_atom_put_in_its_element_eV": 2.3, "the_same_with_no_atom_moved_eV": 2.4, "element_as": "bcc Ba (space group Im-3m)", "change_of_net_moment_muB": 0.0}, "structure": {"cell": {"a": 8.92, "c": 4.33}, "sites": [["Ba", "1a", 0, 0, 0], ["Ir", "2c", "1/3", "2/3", 0], ["In", "3f", 0.5, 0, 0], ["In", "6m", 0.2075, 0.415, 0.5]], "relaxed_in": "r²SCAN", "starting_structure": "a measured one from the Crystallography Open Database"}, "ground_state": {"method": "r²SCAN", "program": "dft", "energy_above_hull_meV_per_atom": 0, "magnetic_order": "none"}, "notes_on_the_results": {"notes": ["Relaxing moves the nearest atoms: 18 In by 0.02 Å inwards on average; 2 Ba by 0.18 Å inwards.", "A learned potential (PET-OMat) gave DFT its first guess. It finds the crystal itself ready to distort, which may be its own error, so it didn't look for other minima, and one may be lower."]}, "run_times": {"this_property": ["The learned potential PET-OMat, relaxations of a supercell with a vacancy (47 atoms, 1 defect position): 43 s on 16 vCPUs (Intel Xeon).", "r²SCAN relaxation in a fixed cell, 2 runs (18 k-points, 4 steps): 34 s (47 atoms) and 37 s (48 atoms) on 16 vCPUs (Intel Xeon).", "r²SCAN single point, 4 runs (47 atoms): from 21 s to 69 s (both of those: 18 k-points, spin-polarised) on 16 vCPUs, summing to 2.7 min.", "r²SCAN single point, 2 runs (12 atoms): 24 s (72 k-points) and 90 s (512 k-points) on 4 vCPUs (Intel Xeon).", "Together these used 81 vCPU-minutes.", "Its runs, timed or not, include those on the perfect crystal, but not any shared ones behind its element's energy."]}}